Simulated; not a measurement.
{"formula": "AmOI", "space_group": "P4/nmm", "property": "plasma frequency and Fermi velocity", "method": {"name": "r²SCAN+rVV10", "program": "The DFT code and BoltzTraP2 26.3.1", "known_error": "In our tests on 28 metals, its plasma frequencies missed the measured ones by 13% in the median and were mostly too high, most of all in the magnets Fe and FeSn, at 1.7 and 2.6 times the measured."}, "notes": ["BoltzTraP2 interpolated the bands from 5950 irreducible k-points. The sums over the Fermi surface are at 300 K, without spin–orbit coupling. The plasma frequency is Drude's, unscreened. All electrons are taken to have one mean free path λ, which isn't calculated. Correlations that make electrons heavier are left out.", "In reality an actinide's 5f bands are much changed by spin–orbit coupling and by correlation, which are left out, so these figures are only a rough guide wherever those bands reach the Fermi level.", "These are the figures of the magnetic order that is given, and can change much with that order.", "The remaining notes are on the crystal's structure and ground state.", "Nearly all the compounds of Am from which the hull is built are copies of like elements' compounds, so a missing competing phase is likelier than usual.", "A partly filled 5f shell has several states in r²SCAN, and a calculation can end in one that is up to 0.1 eV per atom above the lowest, with another gap and another ranking of the magnetic orders. In our tests against measurement, r²SCAN bound trivalent americium too weakly, by about 0.8 eV for each Am atom, and tetravalent by 0.4. So it can make americium divalent where it really isn't.", "The ground state's moments on americium are the spins alone, without the orbital moments that spin–orbit coupling brings. In trivalent americium, the usual kind, the orbital moment cancels the spin, so americium may really have no moment.", "r²SCAN+rVV10 can give a metal moments that are too large, or that the real one lacks, and can choose the wrong order."], "caution": "Some of these results are doubtful; see the notes after them.", "structure": {"origin_choice": 2, "cell": {"a": 3.998, "c": 9.257}, "sites": [["Am", "2c", 0.25, 0.25, 0.1282], ["O", "2a", 0.75, 0.25, 0], ["I", "2c", 0.25, 0.25, 0.6696]], "relaxed_in": "r²SCAN+rVV10", "starting_structure": "a guess, made by putting other elements into another crystal's structure, with its cell estimated from like compounds, by learned potentials and a fit to DFT's volumes"}, "values": {"plasma_frequency_eV": 0.51, "rms_fermi_velocity_1e5_m_per_s": 0.96, "resistivity_times_mean_free_path_1e-16_ohm_m2": 197, "lowest_plasma_frequency_eV": 0.08, "highest_plasma_frequency_eV": 0.62, "resistivity_times_mean_free_path_along_best_axis_1e-16_ohm_m2": 132, "resistivity_times_mean_free_path_along_worst_axis_1e-16_ohm_m2": null, "spin_polarisation_of_current_percent": 100}, "ground_state": {"method": "r²SCAN+rVV10", "program": "dft", "energy_above_hull_meV_per_atom": 0, "magnetic_order": "ferromagnetic", "kind_of_order_is_decided_in_this_method": false}, "notes_on_the_results": {"notes": ["The plasma frequency is 0.62 eV in the ab plane and 0.08 along c, with a root mean square of 0.51.", "The resistivity times λ is 132 × 10⁻¹⁶ Ω m² in the ab plane and 6700 along c, with a harmonic mean of 197. A product of over 999 isn't given as a value, since it is only rough, and the k-mesh's noise can make it far too low.", "The mean plasma frequency is 0.51 eV for the majority spin and 0.00 eV for the minority spin, which add in squares. In these sums the two spins have 0.27 and 0.00 states per eV and atom. With one relaxation time, the current's spin polarisation is 100%, in favour of the majority spin.", "A plasma frequency under 0.2 eV may be mostly the k-mesh's noise.", "The remaining notes are on the crystal's structure and ground state.", "The magnetic order is undecided, since the lowest states are too close to rank with confidence.", "r²SCAN puts the filled 5f levels of americium too high and the empty ones too low, which can close a gap, and then makes its magnetic order unreliable. Such salts are usually insulators, so the real crystal may well have a gap.", "Spin–orbit coupling takes the ground state's density of states at the Fermi level from 0.30 to 0.98 per eV per atom. So large a change may come from a sharp peak, and is then unreliable."]}, "run_times": {"this_property": ["r²SCAN+rVV10 single point with band energies, 21 runs (6 atoms, 648 k-points, spin-polarised): from 21 s (bands at 320 k-points) to 1.9 min (bands at 744 k-points) on 16 vCPUs, summing to 19 min.", "BoltzTraP2, band interpolation and Boltzmann transport, 5 runs (6 atoms, 6 bands): from 2 s (60 irreducible k-points) to 35 s (2,176 irreducible k-points) on 4 vCPUs (AMD EPYC), summing to 50 s.", "BoltzTraP2, band interpolation and Boltzmann transport (6 atoms, 6 bands, 5,950 irreducible k-points): 3.8 min on 32 vCPUs (AMD EPYC).", "Together these used 7.2 vCPU-hours."]}}